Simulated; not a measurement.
{"formula": "Y3Pt5", "space_group": "Cmmm", "property": "Bader charges", "method": {"name": "r²SCAN, with Bader's analysis of the density", "program": "our DFT code", "known_error": "In our tests on over 100 crystals, our DFT code's and VASP's mean charges of an element differed by 0.01 e in the median, and by about 0.3 e at most, in perchlorates, where our DFT code's match a calculation with all the electrons."}, "notes": ["Sites are numbered by element in the order of the structure's list, and are given only where an element's atoms differ by 0.05 e or more.", "A Bader charge is not an oxidation state: in a salt it's usually smaller, and in an alloy it also counts how the atoms share the space.", "Our own script averages the atoms' charges, and gives any maximum of the density on a bond between two like atoms of a non-metal or metalloid to those atoms.", "Electrons between the atoms, as in an electride, count as an atom's unless the density has a maximum there.", "The values leave out spin–orbit coupling."], "values": {"mean_charges_e": {"Y": 1.8, "Pt": -1.08}, "charges_of_unlike_sites_e": {"Pt1": -0.72, "Pt2": -1.09, "Pt3": -1.24}, "mean_basin_volumes_Å3": {"Y": 13.3, "Pt": 23.1}}, "structure": {"cell": {"a": 7.258, "b": 8.922, "c": 4.801}, "sites": [["Y", "2a", 0, 0, 0], ["Y", "4j", 0, 0.2946, 0.5], ["Pt", "2b", 0.5, 0, 0], ["Pt", "4e", 0.25, 0.25, 0], ["Pt", "4h", 0.2028, 0, 0.5]], "relaxed_in": "r²SCAN", "starting_structure": "a calculated one from the Alexandria database"}, "ground_state": {"method": "r²SCAN", "program": "our DFT code", "energy_above_hull_meV_per_atom": 107, "magnetic_order": "none"}, "notes_on_the_results": {"notes": ["The remaining notes are on the crystal's structure and ground state.", "Another structure of this formula, one from Alexandria in space group Cmcm, lies 98 meV per atom below the crystal."]}, "run_times": {"this_property": ["Our DFT code, r²SCAN single point with Bader charges (8 atoms, 588 k-points): 25 s on 4 vCPUs (Intel Xeon)."]}}